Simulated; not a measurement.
{"formula": "CsCrH2F6", "space_group": "C2/c", "property": "band gap", "method": {"name": "HSE06, without phonons or spin–orbit coupling", "program": "dft", "known_error": "In our tests on 44 magnetic insulators of 3d metals, HSE06 missed the measured gap, mostly an edge of absorption, by 0.7 eV on average, and was usually too wide."}, "notes": ["The least direct gap is taken within one spin.", "HSE06's band edges were sought on its k-mesh, at points where the ground state's bands lie at or near their edges, and where its own levels pointed to a narrower gap. So a place that symmetry doesn't fix is usually taken from those bands, and is only rough.", "Excitations within a partly filled d shell can absorb light far below this gap.", "Coordinates of k are in the reciprocal axes of the conventional cell.", "The remaining notes are on the crystal's structure and ground state.", "r²SCAN+U+rVV10 can choose the wrong magnetic order, or give one to a crystal that really has none."], "caution": "The crystal's structure or ground state is in some doubt; see the notes after the results.", "structure": {"cell": {"a": 9.438, "b": 10.636, "c": 5.503, "beta": 97.04}, "sites": [["Cs", "4e", 0, 0.1506, 0.25], ["Cr", "4e", 0, 0.5639, 0.25], ["H", "8f", 0.1515, 0.1861, 0.8085], ["F", "8f", 0.0999, 0.4344, 0.4596], ["F", "8f", 0.1272, 0.3133, 0.8908], ["F", "8f", 0.1516, 0.0992, 0.7559]], "relaxed_in": "r²SCAN+U+rVV10 (U = 1 eV on Cr)", "starting_structure": "a calculated one from the Alexandria database"}, "values": {"band_gap_eV": 5.28, "gap_type": "indirect", "valence_top_at": "Γ", "conduction_bottom_at": "near k = (0.27, 0, 0.22)", "least_direct_gap_eV": 5.32, "least_direct_gap_at": "near k = (0.27, 0, 0.08)", "sizes_of_the_largest_moments_within_atomic_spheres_μB": {"Cr": 2.4}}, "ground_state": {"method": "r²SCAN+U+rVV10", "program": "dft", "energy_above_hull_meV_per_atom": 41, "band_gap_eV": 3.5, "magnetic_order": "ferromagnetic", "kind_of_order_is_decided_in_this_method": false}, "notes_on_the_results": {"notes": ["Both edges belong to the majority spin.", "The remaining notes are on the crystal's structure and ground state.", "The magnetic order is undecided, since the lowest states are too close to rank with confidence."]}, "run_times": {"this_property": ["HSE06 single point with band energies (20 atoms, 24 k-points, bands at 5 k-points, spin-polarised): 39 s on 16 vCPUs (Intel Xeon)."]}}